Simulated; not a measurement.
{"formula": "SrCaMnTiO6", "space_group": "Pma2", "property": "band gap and magnetic moments under pressure", "method": {"name": "r²SCAN+U (U = 1.7 eV on Mn and 1.4 eV on Ti), from cells of slightly less and more volume with the shape and atoms relaxed, at 0 K", "program": "dft", "known_error": "In our tests of r²SCAN on nine mostly stiff crystals without moments, the gap's dE/d ln V was on average 1.0 eV from the measured one and its dE/dP 7 meV per GPa, though a soft crystal's error per GPa can be many times that, and those tests say nothing of a magnet's slopes."}, "notes": ["The remaining notes are on the crystal's structure and ground state.", "In our tests on oxides, the gap in r²SCAN with a U missed measured ones by 0.5 eV on average, and was about as often too wide as too narrow.", "r²SCAN+U can choose the wrong magnetic order, or give one to a crystal that really has none."], "caution": "Some of these results are doubtful; see the notes after them.", "structure": {"cell": {"a": 5.401, "b": 5.431, "c": 7.605}, "sites": [["Sr", "2c", 0.25, 0.2466, 0], ["Ca", "2c", 0.25, 0.2539, 0.488], ["Mn", "2c", 0.25, 0.7519, 0.2488], ["Ti", "2c", 0.25, 0.7517, 0.7399], ["O", "2a", 0, 0, 0.2218], ["O", "2a", 0, 0, 0.7679], ["O", "2b", 0, 0.5, 0.2851], ["O", "2b", 0, 0.5, 0.7106], ["O", "2c", 0.25, 0.704, 0.0021], ["O", "2c", 0.25, 0.8141, 0.4901]], "relaxed_in": "r²SCAN+U (U = 1.7 eV on Mn and 1.4 eV on Ti)", "starting_structure": "a calculated one from the Materials Project"}, "values": {"gap_slope_with_pressure_meV_per_GPa": 24.2, "gap_slope_with_log_volume_eV": -4.52, "least_direct_gap_slope_with_log_volume_eV": -4.52, "log_moment_slope_with_log_volume": 0.49, "hydrostatic_bulk_modulus_GPa": 187}, "ground_state": {"method": "r²SCAN+U", "program": "dft", "energy_above_hull_meV_per_atom": 30, "band_gap_eV": 1.03, "magnetic_order": "antiferromagnetic"}, "notes_on_the_results": {"notes": ["With 2% less and more volume (steps of 0.02 in ln V), and the shape and atoms relaxed, in the same magnetic order, the pressure changes by +3.91 and −3.56 GPa, which is a bulk modulus of 187 GPa. Each 1% of volume changes a by 0.35%, b by 0.29% and c by 0.36%.", "The r²SCAN+U gap changes by +91 meV when squeezed and by −89 meV when stretched, so dE/d ln V is −4.52 eV and dE/dP is 24.2 meV per GPa.", "The gap stays direct, so the least direct gap has nearly the same slope.", "The integral of the spin density's size, which is 0.32 μB per atom, changes by −0.94% when squeezed and by +1.02% when stretched, so d ln m/d ln V is 0.49.", "Its elastic constants didn't settle whether the structure is mechanically stable, and these results are for it with its symmetry kept.", "The remaining notes are on the crystal's structure and ground state.", "Another structure of this formula, one from the Materials Project in space group P2_1, lies 19 meV per atom below the crystal."]}, "run_times": {"this_property": ["r²SCAN+U relaxation in a fixed cell, 8 runs (40 atoms, 100 k-points, spin-polarised): from 2.2 min (5 steps) to 4.0 min (7 steps) on 16 vCPUs (AMD EPYC), summing to 23 min.", "r²SCAN+U single point with band energies, 3 runs (40 atoms, 100 k-points, bands at 48 k-points, spin-polarised): 89 to 99 s each on 16 vCPUs (AMD EPYC), summing to 4.7 min.", "Together these used 7.4 vCPU-hours."]}}